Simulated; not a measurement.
{"formula": "Mo5B2P", "space_group": "I4/mcm", "property": "electric field gradients and quadrupole couplings", "method": {"name": "r²SCAN", "program": "dft", "known_error": "In our tests on 74 crystals, 83 quadrupole couplings of various elements lay typically 10% from the measured ones, and within 25% four times in five, though small ones can be far off."}, "notes": ["The gradients are for atoms at rest. Vzz is the tensor's principal value of largest size. A coupling is the size of eQVzz/h, for the isotope's tabulated quadrupole moment Q (Stone, IAEA, INDC(NDS)-0833, 2021). A site's number counts its element's sites in the structure's order."], "caution": "Some of these results are doubtful; see the notes after them.", "structure": {"cell": {"a": 5.972, "c": 11.091}, "sites": [["Mo", "4c", 0, 0, 0], ["Mo", "16l", 0.1664, 0.6664, 0.14], ["B", "8h", 0.3818, 0.8818, 0], ["P", "4a", 0, 0, 0.25]], "relaxed_in": "r²SCAN", "starting_structure": "a calculated one from the Materials Cloud three-dimensional crystals database, as copied in the data set Massive Atomic Diversity"}, "values": {"sites": {"Mo1": {"Vzz_1e21_V_per_m2": 9.88, "asymmetry": 0.0, "isotope": "95Mo", "quadrupole_coupling_size_MHz": 5.25, "highest_NQR_line_MHz": 1.58}, "Mo2": {"Vzz_1e21_V_per_m2": -4.52, "asymmetry": 0.07, "isotope": "95Mo", "quadrupole_coupling_size_MHz": 2.41, "highest_NQR_line_MHz": 0.721}, "B": {"Vzz_1e21_V_per_m2": 0.5, "asymmetry": 0.38, "Vzz_axis": "at right angles to c (towards a neighbouring B)", "isotope": "11B", "quadrupole_coupling_size_MHz": 0.487, "highest_NQR_line_MHz": 0.249}, "P": {"Vzz_1e21_V_per_m2": 3.1, "asymmetry": 0.0}}}, "ground_state": {"method": "r²SCAN", "program": "dft", "energy_above_hull_meV_per_atom": 0, "magnetic_order": "none"}, "notes_on_the_results": {"notes": ["By Löwdin's projections, B's p orbital along the axis of Vzz holds 0.81 electrons, and the two across it 0.92 each on average. These counts move charge from anions to cations, so they compare only between sites with like neighbours, and to about 0.03 electron. In our tests an imbalance of under 0.2 electron followed the gradient poorly.", "At Mo1, Mo2 and P, a coarser mesh of k-points may change the gradient by up to a quarter, or by 0.04 × 10²¹ V/m² where it is small."]}, "run_times": {"this_property": ["r²SCAN single point with electric field gradients (16 atoms, 972 k-points): 6 s on 16 vCPUs (AMD EPYC).", "r²SCAN single point with electric field gradients (16 atoms, 432 k-points): 14 s on 4 vCPUs (AMD EPYC).", "r²SCAN single point (16 atoms, 432 k-points): 22 s on 4 vCPUs (AMD EPYC).", "Together these used 4.0 vCPU-minutes."]}}